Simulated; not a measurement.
{"formula": "MnRhPt3", "space_group": "Cmcm", "property": "Bader charges", "method": {"name": "r²SCAN, with Bader's analysis of the density", "program": "our DFT code", "known_error": "In our tests on over 100 crystals, our DFT code's and VASP's mean charges of an element differed by 0.01 e in the median, and by about 0.3 e at most, in perchlorates, where our DFT code's match a calculation with all the electrons."}, "notes": ["Sites are numbered by element in the order of the structure's list, and are given only where an element's atoms differ by 0.05 e or more.", "A Bader charge is not an oxidation state: in a salt it's usually smaller, and in an alloy it also counts how the atoms share the space.", "Our own script averages the atoms' charges, and gives any maximum of the density on a bond between two like atoms of a non-metal or metalloid to those atoms.", "Electrons between the atoms, as in an electride, count as an atom's unless the density has a maximum there.", "The values leave out spin–orbit coupling.", "The remaining notes are on the crystal's structure and ground state.", "r²SCAN can give a metal moments that are too large, or that the real one lacks, and can choose the wrong order."], "values": {"mean_charges_e": {"Mn": 1.07, "Rh": -0.01, "Pt": -0.35}, "charges_of_unlike_sites_e": {"Pt1": -0.27, "Pt2": -0.5, "Pt3": -0.28}, "mean_basin_volumes_Å3": {"Mn": 9.6, "Rh": 14.5, "Pt": 16.5}}, "structure": {"cell": {"a": 3.875, "b": 19.666, "c": 3.867}, "sites": [["Mn", "4c", 0, 0.1505, 0.25], ["Rh", "4c", 0, 0.3492, 0.25], ["Pt", "4c", 0, 0.5516, 0.25], ["Pt", "4c", 0, 0.7506, 0.25], ["Pt", "4c", 0, 0.9459, 0.25]], "relaxed_in": "r²SCAN", "starting_structure": "a calculated one from the Alexandria database"}, "ground_state": {"method": "r²SCAN", "program": "our DFT code", "energy_above_hull_meV_per_atom": 52, "magnetic_order": "antiferromagnetic"}, "run_times": {"this_property": ["Our DFT code, r²SCAN single point with Bader charges (10 atoms, 640 k-points, spin-polarised): 77 s on 16 vCPUs (Intel Xeon)."]}}